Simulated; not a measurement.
{"formula": "Nb2V5W4", "space_group": "P-1", "property": "orbital make-up of the electronic states", "method": {"name": "r²SCAN, with Löwdin's projections of the states", "program": "our DFT code", "known_error": "In our tests on 61 crystals, our DFT code and VASP agreed within 0.05 eV on a centre and 1 point on a share nine times in ten, but another choice of orbitals often changes a share by 10 to 60% of itself, and typically moves a centre by 0.1 eV, or by 0.3 for an early metal's d and 0.7 for a metal's p."}, "notes": ["Our DFT code projects the states on free atoms' orbitals, made orthogonal by Löwdin's method, and our own script averages over energy, so counts and shares are approximate.", "A shell's centre is the mean energy of the middle 80% of its filled states, over all its element's atoms, and its marks are the means around their 10% and 90% points. Its count includes its share of the bonds, so a formally empty shell has one too.", "Energies are from the Fermi level, and states are counted down to −17 eV. A shell may have gaps between its marks, so its centre is a mean and needn't be a level. Weight in a distant band can pull a mark far out, and the centre too.", "Densities of states are of both spins, and are converged to about 5%, except beside narrow peaks and in dips. Those at the Fermi level are averaged over about 0.1 eV, so beside a steep edge they take in its tail.", "The rest of the states lies in shells that aren't named, such as most elements' outer s, or in no orbital, as between the atoms. Most metals' empty p shells aren't projected on, so their neighbours' counts and shares take in part of that weight.", "These states are calculated without spin–orbit coupling, which would split W 5d."], "values": {"filled_shells": {"Nb 4d": {"electrons_per_atom": 4.4, "centre_eV": -1.96, "lower_mark_eV": -3.9, "upper_mark_eV": -0.5}, "V 3d": {"electrons_per_atom": 3.9, "centre_eV": -1.35, "lower_mark_eV": -3.3, "upper_mark_eV": -0.3}, "W 5d": {"electrons_per_atom": 5.0, "centre_eV": -2.43, "lower_mark_eV": -4.3, "upper_mark_eV": -0.7}}, "states_at_the_fermi_level_per_eV_per_atom": 1.0, "mean_states_per_eV_per_atom_in_ranges_from_the_fermi_level": {"−1.5 to 0 eV": 1.41, "−0.3 to 0 eV": 1.16, "0 to 0.3 eV": 0.84, "0 to 1.5 eV": 0.59}, "shares_at_the_fermi_level_percent": {"V 3d": 57, "W 5d": 18, "Nb 4d": 12, "the rest": 13}, "states_at_the_fermi_level_per_eV_per_atom_of_its_element": {"Nb 4d": 0.69, "V 3d": 1.25, "W 5d": 0.49}}, "structure": {"cell": {"a": 2.724, "b": 6.716, "c": 9.209, "alpha": 92.29, "beta": 95.25, "gamma": 97.59}, "sites": [["Nb", "2i", 0.0871, 0.8187, 0.4499], ["V", "1a", 0, 0, 0], ["V", "2i", 0.375, 0.2687, 0.8258], ["V", "2i", 0.4447, 0.0867, 0.2595], ["W", "2i", 0.1877, 0.6409, 0.9132], ["W", "2i", 0.2668, 0.4512, 0.3564]], "relaxed_in": "r²SCAN", "starting_structure": "a calculated one from the Alexandria database"}, "ground_state": {"method": "r²SCAN", "program": "our DFT code", "energy_above_hull_meV_per_atom": 80, "magnetic_order": "none"}, "notes_on_the_results": {"notes": ["Within 1.5 eV of the Fermi level the density of states, per eV and atom and averaged over about 0.1 eV, is highest (1.59) at −0.50 eV. It stays above half of that from −2.98 to +0.18 eV, which reaches beyond those 1.5 eV. Within 1.5 eV of the Fermi level it is lowest (0.44) at +0.85 eV."]}, "run_times": {"this_property": ["Our DFT code, r²SCAN single point with density of states (11 atoms, 312 k-points, 1,680-point k-mesh for the density of states): 61 s on 16 vCPUs (AMD EPYC)."]}}